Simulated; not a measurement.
{"reaction": "WF6(OMe2) → WF6 + Me2O", "what": "Loss of OMe2 from (dimethyl ether)hexafluorotungsten as a neutral molecule, in the gas", "ligands": {"OMe2": "dimethyl ether"}, "about": "Each species is calculated as one uncharged molecule in vacuum, in its lowest form found, whatever its form in a real solid, liquid or vapour. Molecules are chosen to fill series, and some have never been made.", "series": ["Loss of L from WF6L as a neutral molecule, in the gas"], "method": {"program": "The DFT code, in Gaussian basis sets, with all electrons and scalar relativity (X2C).", "structures": "Shapes, conformers and spins were searched with the learned potential OrbMol-v2. The lowest few of each spin were then relaxed in PBE0-D3(BJ), which also gave the harmonic vibrations. That used x2c-TZVPPall on C and H, and the energies' basis on other atoms.", "energies": "Single points on those structures, each with a search for lower electronic states, in x2c-TZVPPall (quadruple zeta from K on) with added diffuse functions, and with no counterpoise correction. Open shells are unrestricted, and so is a singlet where that lowers it. Each species has the spin that is lowest in ωB97M-V, which is the main method. ωB97M(2) is a double hybrid.", "CCSD(T)": "On restricted Hartree–Fock orbitals, in x2c-TZVPPall, plus MP2's change on going to x2c-QZVPPall with added diffuse functions. Hf to Hg instead have cc-pwCVTZ-PP and cc-pwCVQZ-PP, with core potentials. The valence is correlated, with any shells just under it, and the rest is frozen. It isn't extrapolated to a complete basis.", "thermal_terms": "An ideal gas at 1 bar, of rigid rotors with PBE0-D3(BJ)'s unscaled harmonic vibrations. The entropy of modes under about 100 cm⁻¹ is damped by Grimme's formula. Only one conformer counts, so entropies and free energies of floppy molecules are rough. All the methods share these terms, and the spin–orbit shift.", "charges_and_bond_orders": "Intrinsic charges and spin populations come from the DFT code's own form of intrinsic atomic orbitals, and bond orders are Wiberg–Mayer indices in similar orbitals.", "spin_orbit_coupling": "Its shift is that of self-consistent two-component PBE0, in a triple-zeta basis with spin–orbit core potentials on heavy atoms. A light degenerate radical has its first-order lowering instead, and a free F, Cl or Br atom has its hydride's shift plus that lowering (an atom's from the DFT code's built-in PBE atom)."}, "check_against_measurements": "On 25 measured binding enthalpies of neutral ligands (mostly CO on transition metals, and amines and ethers on group 13), ωB97M-V is off by a mean of 13 kJ/mol (12%), and misses the marks that were set beforehand. Its changes between like molecules are 52% off, and 23 of the 27 clear ones have the right sign. The other methods' mean errors are PBE0-D3(BJ) 14% (a miss), r²SCAN-D4 17% (a miss), ωB97M(2) 27% (a miss), CCSD(T) 9.9% on 18. CCSD(T)'s leaves out 2 cases with a free Cu atom or opposed spins, withheld by a rule made after this check showed that such values can be far off.", "check_of_the_search": "Of 139 random reactions that were searched again, with 2.5 times the effort and other random starts, 0 of 263 species and 2 of 32 saddles came out over 4 kJ/mol lower. The largest fall in a barrier was 41 kJ/mol (13%). The reaction enthalpies moved by a mean of 0.1 kJ/mol (0.04%). That leaves out 1 whose repeat hadn't ended.", "products_less_reactants": {"enthalpy_at_298_K_kJ_per_mol": {"ωB97M-V": 8.9, "PBE0-D3(BJ)": 7.5, "r²SCAN-D4": 8.5, "ωB97M(2)": 9.4, "CCSD(T)": 10.2}, "agreement": "The 5 values agree on its sign. They span 3 kJ/mol, or 30% of ωB97M-V's.", "its_parts_kJ_per_mol": {"ωB97M-V electronic energy": 14.1, "spin–orbit shift": 0.0, "PBE0-D3(BJ) zero-point energy": -2.1, "heating to 298 K": -3.1}, "PBE0-D3(BJ)_entropy_at_298_K_J_per_mol_K": 112, "ωB97M-V_Gibbs_energy_at_1_bar_kJ_per_mol": {"298 K": -25, "500 K": -52, "700 K": -80}, "D3(BJ)_dispersion's_part_of_PBE0's_value_kJ_per_mol": 8.8}, "the_broken_bond_in_PBE0-D3(BJ)": {"ligand": "OMe2", "binds": "not bonded to the centre", "distances_Å": {"W–O": 3.672}, "bond_order": 0.0, "ligand's_intrinsic_charge_e": 0.0, "ligand's_Bader_charge_e": 0.01, "electronic_energy_to_part_the_unrelaxed_fragments_kJ_per_mol": 14, "their_relaxation_afterwards_kJ_per_mol": {"the rest": -1, "the ligand": 0}}, "ceilings_on_the_rate": {"method": "A rough ceiling, as no path was searched: the equilibrium constant, times the rate at which the two products would rejoin if every collision of hard spheres 5 Å across did so, and at most kT/h. A barrier to rejoining, a change of spin or the need to line up makes the real rate lower, perhaps by powers of ten. It's the forward rate alone, in the high-pressure limit, so a small molecule at a reactor's pressure can be far slower, and a surface far faster. The rates aren't checked against measurements, and an error of 10 kJ/mol changes one 8-fold at 300 °C. The methods share their entropies, whose error can be tenfold too, and isn't in the spread.", "200 °C": "In every method it's at the cap that kT/h sets, 10^13.0 per s, so the energies don't limit it.", "300 °C": "In every method it's at the cap that kT/h sets, 10^13.1 per s, so the energies don't limit it.", "400 °C": "In every method it's at the cap that kT/h sets, 10^13.1 per s, so the energies don't limit it."}, "species": [{"species": "WF6(OMe2)", "name": "(dimethyl ether)hexafluorotungsten", "formula": "C2H6F6OW", "spin": "singlet", "starts_relaxed": {"by the learned potential": 40, "by DFT, until clearly higher": 4}, "in_PBE0-D3(BJ)": {"bonds_to_the_centre": [{"ligand": "F", "count": 6, "distances_Å": {"W–F": 1.835}, "bond_order": 0.81, "relaxed_force_constant_N_per_m": 505, "ligand's_intrinsic_charge_e": -0.42}, {"ligand": "OMe2", "count": 1, "binds": "not bonded to the centre", "distances_Å": {"W–O": 3.672}, "bond_order": 0.0, "ligand's_intrinsic_charge_e": 0.0}], "angles_degrees": {"F–W–F": [89, 90, 91, 92, 178, 179]}, "centre's_charge_e": {"intrinsic": 2.49, "Bader": 3.57}, "dipole_moment_D": 1.51, "highest_filled_level_eV": -7.6, "orbital_gap_eV": 3.32, "zero_point_energy_kJ_per_mol": 249.8, "entropy_at_298_K_J_per_mol_K": 505, "strongest_harmonic_infrared_bands_[cm⁻¹,km/mol]": [[249, 65], [713, 803], [1222, 109], [2996, 57], [3038, 116]], "atoms_Å": "W 0.000 0.000 0.000; F -0.821 0.389 1.594; F 0.864 -0.390 -1.562; F 0.418 -1.667 0.637; F 1.572 0.645 0.693; F -1.583 -0.652 -0.639; F -0.407 1.680 -0.605; C -2.592 1.321 -3.172; O -1.337 0.723 -3.342; C -0.428 1.578 -3.980; H -3.236 0.598 -2.673; H -3.041 1.594 -4.136; H -2.524 2.226 -2.553; H 0.516 1.044 -4.074; H -0.265 2.495 -3.398; H -0.779 1.861 -4.981"}}, {"species": "WF6", "name": "tungsten hexafluoride", "formula": "F6W", "spin": "singlet", "starts_relaxed": {"by the learned potential": 16, "by DFT, until clearly higher": 3}, "in_PBE0-D3(BJ)": {"bonds_to_the_centre": [{"ligand": "F", "count": 6, "distances_Å": {"W–F": 1.831}, "bond_order": 0.82, "relaxed_force_constant_N_per_m": 517, "ligand's_intrinsic_charge_e": -0.41}], "angles_degrees": {"F–W–F": [90, 180]}, "centre's_charge_e": {"intrinsic": 2.49, "Bader": 3.57}, "dipole_moment_D": 0.0, "highest_filled_level_eV": -12.77, "orbital_gap_eV": 8.29, "zero_point_energy_kJ_per_mol": 38.1, "entropy_at_298_K_J_per_mol_K": 353, "strongest_harmonic_infrared_bands_[cm⁻¹,km/mol]": [[246, 103], [716, 837]], "atoms_Å": "W 0.000 0.000 0.000; F -1.248 -1.282 -0.390; F 1.213 -0.853 -1.074; F 1.245 1.285 0.390; F -1.214 0.851 1.075; F 0.573 -0.989 1.431; F -0.570 0.990 -1.431"}}, {"species": "Me2O", "name": "dimethyl ether", "formula": "C2H6O", "smiles": "COC", "spin": "singlet"}], "notes_on_the_results": {"remarks": ["In the lowest form found, OMe2 is only loosely held, over 1.3 times the sum of the covalent radii from the centre."]}, "run_times": ["search over shapes, conformers and spins, with the learned potential OrbMol-v2, 3 runs (7 to 16 atoms): 13 to 167 s each on 4 vCPUs (AMD EPYC).", "PBE0-D3(BJ) relaxations and vibrations, in the DFT code (16 atoms): 835 s on 8 vCPUs (AMD EPYC).", "single points in four functionals, with PBE0's charges and bond orders, in the DFT code (16 atoms): 195 s on 8 vCPUs (AMD EPYC).", "PBE0-D3(BJ) relaxations and vibrations, in the DFT code, 2 runs (7 to 9 atoms): 11 to 402 s each on 4 vCPUs (AMD EPYC).", "single points in four functionals, with PBE0's charges and bond orders, in the DFT code, 2 runs (7 to 9 atoms): 22 to 54 s each on 4 vCPUs (AMD EPYC).", "PBE0 single points without and with spin–orbit coupling, in the DFT code (16 atoms): 24 s on 8 vCPUs (AMD EPYC).", "CCSD(T) in a triple-zeta basis, and MP2 in a quadruple-zeta one, in the DFT code (16 atoms): 690 s on 32 vCPUs (AMD EPYC).", "PBE0 single points without and with spin–orbit coupling, in the DFT code, 2 runs (7 to 9 atoms): 4 to 6 s each on 4 vCPUs (AMD EPYC).", "CCSD(T) in a triple-zeta basis, and MP2 in a quadruple-zeta one, in the DFT code (7 atoms): 54 s on 16 vCPUs (AMD EPYC).", "CCSD(T) in a triple-zeta basis, and MP2 in a quadruple-zeta one, in the DFT code (9 atoms): 9 s on 8 vCPUs (AMD EPYC).", "PBE0-D3(BJ) single points of the two unrelaxed fragments, in the DFT code (7 atoms): 14 s on 8 vCPUs (AMD EPYC)."]}